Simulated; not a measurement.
{"material": "Pd₃Pb on AlP(110)", "family": "metallic compounds on III–V and II–VI semiconductors", "design": {"semiconductor": "AlP", "face": "(110)", "contact": "Pd3Pb"}, "name": "Pd₃Pb on AlP(110)", "semiconductor": "AlP", "semiconductor_face": "(110)", "contact": "Pd3Pb", "contact_structure": "relaxed from COD 1538795", "contact_space_group": "Pm-3m", "spin": "none, so any magnetic order is left out", "terminating_element": null, "segregated_element": null, "method": "Periodic cells of alternating semiconductor and contact, each with two interfaces and its own orientation of the contact, which takes the strain. The learned potential PET-MAD chose each cell's endings and arrangement. Our DFT code then relaxed all but the semiconductor's middle in r²SCAN (PAW, 480 eV). A barrier joins r²SCAN's Fermi level to the bulk's HSE06 band edges through the electrostatic potential in that middle, with spin–orbit coupling in the valence edge. It and the interface energy are means of the cell's two interfaces. The interface energy is against the bulk semiconductor and the strained contact, whose strain energy is the learned potential's, at the chemical potentials given, which are in the middle of any range that is left free, and against the pure element for any added atoms. That with no reservoir has each cell at the potentials that favour it least, of those that the two crystals allow. A relaxation has settled once its forces are under 0.12 eV/Å and the next step promises under 0.03 eV, or once they are under 0.35 eV/Å and two steps have gained under 0.03 eV.", "check_against_measurements": {"summary": "This method failed its comparison with measurements on such contacts. Against 47 published barriers of cleanly laid contacts on III–V crystals, nearly all pure metals and two on an antimony-covered face, it was 0.30 eV off (root mean square), and 0.19 eV too low on average. The difference between two contacts on one crystal was 0.22 eV off, which is worse than the 0.17 eV of predicting none, though the difference between two semiconductors under one metal did beat that. These compounds, the ordered alloys and interface energies are unchecked. So these values are this method's, and aren't known to be a real contact's.", "properties": {}}, "notes": ["every interface is clean and at 0 K; the search lets the outer 3 to 4 Å of each crystal mix, which for a reactive metal can take up most or all of the contact, as that may be only 11 Å thick", "the search is short and can miss the lowest arrangement, and the barriers have no image lowering or band bending", "the k-mesh is shifted to leave out the zone's centre, so states at a band's very edge aren't sampled; a negative barrier means that the Fermi level lies in the band, and its size is rough", "VASP supplied the band edges' small steps from the k-mesh to the true extrema, and the spin–orbit shift"], "caution": "Some of these results are doubtful; see the notes after them.", "electron_barrier_eV": 0.83, "hole_barrier_eV": 1.42, "hse06_band_gap_eV": 2.26, "interface_energy_J_per_m2": 0.27, "interface_energy_with_no_reservoir_J_per_m2": 0.62, "values_are": "means over the cells", "cells_without_a_result": 0, "barrier_standard_error_eV": 0.07, "barrier_standard_error_is": "from these cells' scatter", "chemical_potentials_against_the_elements_eV": {"Al": -0.75, "P": -0.75, "Pd": -0.22, "Pb": -0.65}, "cells": [{"contact_face": "(100)", "contact_strains_percent": [0.8, -5.0], "area_angstrom2": 63.5, "formula": "Al45P45Pb12Pd47", "electron_barrier_eV": 0.65, "hole_barrier_eV": 1.61, "interface_energy_J_per_m2": 0.27, "rough_electron_barriers_at_the_semiconductors_upper_and_lower_faces_from_the_field_in_its_middle_eV": [0.53, 0.77], "k_mesh": [6, 2, 1], "largest_force_eV_per_angstrom": 0.089, "relaxation_settled": true, "thickest_mixed_layer_angstrom": 2.1, "contact_atoms": 59, "contact_atoms_over_3.6_angstrom_from_the_semiconductors": 36, "structure_from_the_learned_potential": {"lattice_angstrom": [[0.0, 5.472, 0.0], [-11.608, 0.0, 0.0], [-3.491, -0.067, 43.565]], "species": ["Pb", "Pb", "Pb", "Pd", "Pb", "Pd", "Pd", "Pd", "Pd", "Pd", "Pd", "Pd", "Pd", "Pd", "Al", "Pd", "Al", "Al", "P", "P", "P", "Pd", "Pd", "Pd", "P", "Al", "Al", "P", "Al", "P", "P", "P", "Al", "P", "Al", "Al", "Al", "Al", "Al", "P", "P", "P", "Al", "P", "Al", "P", "Al", "P", "Al", "P", "Al", "P", "Al", "P", "Al", "P", "Al", "P", "Al", "P", "Al", "P", "Al", "P", "Al", "P", "Al", "P", "Al", "P", "Al", "P", "Al", "P", "Al", "P", "Al", "P", "Al", "P", "Al", "P", "Al", "P", "P", "P", "P", "Al", "Al", "Al", "Al", "P", "P", "Al", "Al", "P", "P", "Al", "Al", "P", "P", "Al", "Pd", "P", "P", "Al", "Al", "Al", "P", "Pd", "Pd", "Pd", "Pd", "Pd", "Pd", "Pd", "Pd", "Pd", "Pd", "Pd", "Pb", "Pb", "Pb", "Pb", "Pd", "Pd", "Pd", "Pd", "Pd", "Pd", "Pd", "Pd", "Pd", "Pd", "Pb", "Pd", "Pb", "Pd", "Pb", "Pd", "Pb", "Pd", "Pd", "Pd", "Pd", "Pd", "Pd", "Pd", "Pd"], "cartesian_positions_angstrom": [[-6.176, 4.616, -17.77], [-9.088, 1.846, -17.761], [-0.387, 4.553, -17.587], [-6.274, 1.856, -17.756], [-3.335, 1.836, -17.525], [-8.996, 4.561, -17.699], [-0.395, 1.825, -17.599], [-3.29, 4.538, -17.446], [-10.356, 0.422, -15.673], [-4.935, 0.533, -15.549], [-5.461, 3.264, -15.439], [-10.302, 3.194, -15.408], [-1.904, 0.426, -15.352], [-1.642, 3.177, -15.281], [-8.058, 4.322, -15.304], [-7.882, 1.635, -15.107], [-3.595, 4.482, -14.184], [-0.216, 4.702, -13.874], [-5.996, 1.698, -13.792], [-10.357, 1.695, -13.65], [-1.076, 1.683, -13.574], [-6.491, 4.927, -13.476], [-3.613, 2.041, -13.455], [-9.325, 5.083, -13.237], [-3.808, 4.129, -11.766], [-5.773, 2.754, -11.647], [-9.728, 2.765, -11.578], [-7.761, 4.099, -11.61], [-1.873, 2.728, -11.508], [-0.014, 4.197, -11.542], [-5.79, 1.351, -9.727], [-9.655, 1.385, -9.656], [-3.855, 5.461, -9.723], [-1.942, 1.359, -9.616], [-7.738, 5.468, -9.685], [-11.597, 5.531, -9.61], [-5.799, 2.721, -7.766], [-9.658, 2.753, -7.721], [-1.94, 2.752, -7.705], [-3.875, 4.104, -7.773], [-7.72, 4.107, -7.743], [0.004, 4.104, -7.727], [0.005, 0.006, -5.794], [-1.938, 1.363, -5.797], [-7.729, -0.001, -5.801], [-9.665, 1.366, -5.803], [-3.875, -0.004, -5.812], [-5.799, 1.372, -5.817], [-9.673, 2.736, -3.869], [0.0, 4.104, -3.869], [-5.804, 2.736, -3.869], [-7.738, 4.104, -3.869], [-1.935, 2.736, -3.869], [-3.869, 4.104, -3.869], [-7.738, 0.0, -1.935], [-9.673, 1.368, -1.935], [-3.869, 0.0, -1.935], [-5.804, 1.368, -1.935], [0.0, 0.0, -1.935], [-1.935, 1.368, -1.935], [-5.804, 2.736, 0.0], [-7.738, 4.104, 0.0], [-1.935, 2.736, 0.0], [-3.869, 4.104, 0.0], [-9.673, 2.736, 0.0], [-11.608, 4.104, 0.0], [-3.869, 0.0, 1.935], [-5.804, 1.368, 1.935], [0.0, 0.0, 1.935], [-1.935, 1.368, 1.935], [-7.738, 0.0, 1.935], [-9.673, 1.368, 1.935], [-1.935, 2.736, 3.869], [-3.869, 4.104, 3.869], [-9.673, 2.736, 3.869], [-11.608, 4.104, 3.869], [-5.804, 2.736, 3.869], [-7.738, 4.104, 3.869], [0.013, -0.007, 5.808], [-1.928, 1.355, 5.791], [-7.758, -0.007, 5.809], [-9.676, 1.377, 5.834], [-3.873, 0.004, 5.785], [-5.817, 1.355, 5.792], [-3.875, 4.086, 7.706], [-11.593, 4.098, 7.768], [-7.763, 4.099, 7.767], [-1.922, 2.748, 7.688], [-5.829, 2.748, 7.69], [-9.678, 2.706, 7.801], [-3.879, 5.534, 9.564], [-5.842, 1.349, 9.594], [-1.914, 1.349, 9.591], [-11.617, 5.435, 9.723], [-7.747, 5.435, 9.722], [-9.682, 1.33, 9.789], [-3.878, 4.201, 11.478], [-5.734, 2.739, 11.463], [-2.025, 2.738, 11.46], [-0.04, 4.055, 11.686], [-7.721, 4.054, 11.686], [-9.686, 2.586, 11.824], [-9.679, 4.664, 13.35], [-2.772, 1.734, 13.481], [-4.982, 1.732, 13.481], [-3.875, 4.597, 13.822], [-0.706, 4.533, 13.924], [-7.045, 4.535, 13.922], [-9.679, 1.733, 14.106], [-5.402, 3.159, 15.251], [-2.35, 3.158, 15.254], [-2.293, 0.392, 15.287], [-5.459, 0.393, 15.289], [-11.069, 3.12, 15.475], [-8.29, 3.121, 15.475], [-11.077, 0.428, 15.524], [-8.284, 0.429, 15.522], [-3.882, 1.77, 17.468], [-1.023, 4.512, 17.509], [-6.732, 4.51, 17.506], [-3.881, 4.508, 17.496], [-0.986, 1.782, 17.558], [-6.769, 1.78, 17.558], [-9.678, 4.501, 17.621], [-9.676, 1.772, 17.714], [-11.164, 0.4, 19.671], [-8.188, 0.398, 19.675], [-8.187, 3.147, 19.671], [-5.318, 3.139, 19.628], [-5.318, 0.405, 19.632], [-2.457, 0.407, 19.624], [-2.456, 3.141, 19.623], [-11.166, 3.149, 19.667], [-9.656, 1.776, 21.721], [-9.66, 4.508, 21.722], [-6.745, 4.502, 21.76], [-6.752, 1.769, 21.76], [-3.91, 1.773, 21.745], [-3.903, 4.505, 21.743], [-1.028, 4.509, 21.715], [-1.016, 1.771, 21.71], [-11.146, 0.406, 23.736], [-8.191, 0.411, 23.832], [-8.197, 3.144, 23.847], [-5.348, 3.13, 23.911], [-5.346, 0.393, 23.897], [-2.465, 0.397, 23.821], [-2.459, 3.139, 23.823], [-11.146, 3.148, 23.736]]}, "structure_relaxed_in_r2scan": {"lattice_angstrom": [[0.0, 5.472, 0.0], [-11.608, 0.0, 0.0], [-3.496, -0.084, 43.592]], "species": ["Pb", "Pb", "Pb", "Pd", "Pb", "Pd", "Pd", "Pd", "Pd", "Pd", "Pd", "Pd", "Pd", "Pd", "Al", "Pd", "Al", "Al", "P", "P", "P", "Pd", "Pd", "Pd", "P", "Al", "Al", "P", "Al", "P", "P", "P", "Al", "P", "Al", "Al", "Al", "Al", "Al", "P", "P", "P", "Al", "P", "Al", "P", "Al", "P", "Al", "P", "Al", "P", "Al", "P", "Al", "P", "Al", "P", "Al", "P", "Al", "P", "Al", "P", "Al", "P", "Al", "P", "Al", "P", "Al", "P", "Al", "P", "Al", "P", "Al", "P", "Al", "P", "Al", "P", "Al", "P", "P", "P", "P", "Al", "Al", "Al", "Al", "P", "P", "Al", "Al", "P", "P", "Al", "Al", "P", "P", "Al", "Pd", "P", "P", "Al", "Al", "Al", "P", "Pd", "Pd", "Pd", "Pd", "Pd", "Pd", "Pd", "Pd", "Pd", "Pd", "Pd", "Pb", "Pb", "Pb", "Pb", "Pd", "Pd", "Pd", "Pd", "Pd", "Pd", "Pd", "Pd", "Pd", "Pd", "Pb", "Pd", "Pb", "Pd", "Pb", "Pd", "Pb", "Pd", "Pd", "Pd", "Pd", "Pd", "Pd", "Pd", "Pd"], "cartesian_positions_angstrom": [[-6.164, 4.627, -17.839], [-9.078, 1.838, -17.784], [-0.375, 4.584, -17.623], [-6.224, 1.872, -17.768], [-3.293, 1.844, -17.572], [-9.01, 4.555, -17.729], [-0.403, 1.856, -17.647], [-3.276, 4.548, -17.499], [-10.314, 0.447, -15.648], [-4.843, 0.547, -15.564], [-5.469, 3.322, -15.432], [-10.304, 3.21, -15.409], [-1.889, 0.411, -15.357], [-1.672, 3.176, -15.249], [-8.102, 4.394, -15.322], [-7.867, 1.76, -15.084], [-3.584, 4.495, -14.164], [-0.198, 4.71, -13.88], [-5.916, 1.685, -13.877], [-10.356, 1.731, -13.635], [-1.058, 1.66, -13.573], [-6.553, 4.949, -13.457], [-3.565, 2.037, -13.428], [-9.325, 5.104, -13.204], [-3.823, 4.111, -11.75], [-5.807, 2.752, -11.687], [-9.76, 2.745, -11.539], [-7.804, 4.056, -11.572], [-1.881, 2.707, -11.498], [-0.044, 4.167, -11.535], [-5.804, 1.349, -9.756], [-9.683, 1.355, -9.635], [-3.874, 5.445, -9.734], [-1.96, 1.342, -9.609], [-7.753, 5.457, -9.69], [-11.622, 5.499, -9.614], [-5.81, 2.71, -7.788], [-9.665, 2.741, -7.723], [-1.953, 2.743, -7.709], [-3.889, 4.099, -7.773], [-7.729, 4.104, -7.739], [-0.006, 4.09, -7.716], [-0.0, 0.003, -5.8], [-1.945, 1.359, -5.791], [-7.731, -0.004, -5.807], [-9.668, 1.363, -5.795], [-3.883, -0.009, -5.822], [-5.805, 1.373, -5.82], [-9.673, 2.736, -3.869], [0.0, 4.104, -3.869], [-5.804, 2.736, -3.869], [-7.738, 4.104, -3.869], [-1.935, 2.736, -3.869], [-3.869, 4.104, -3.869], [-7.738, 0.0, -1.935], [-9.673, 1.368, -1.935], [-3.869, 0.0, -1.935], [-5.804, 1.368, -1.935], [0.0, 0.0, -1.935], [-1.935, 1.368, -1.935], [-5.804, 2.736, 0.0], [-7.738, 4.104, 0.0], [-1.935, 2.736, 0.0], [-3.869, 4.104, 0.0], [-9.673, 2.736, 0.0], [-11.608, 4.104, 0.0], [-3.869, 0.0, 1.935], [-5.804, 1.368, 1.935], [0.0, 0.0, 1.935], [-1.935, 1.368, 1.935], [-7.738, 0.0, 1.935], [-9.673, 1.368, 1.935], [-1.935, 2.736, 3.869], [-3.869, 4.104, 3.869], [-9.673, 2.736, 3.869], [-11.608, 4.104, 3.869], [-5.804, 2.736, 3.869], [-7.738, 4.104, 3.869], [0.017, -0.012, 5.819], [-1.924, 1.353, 5.785], [-7.761, -0.012, 5.819], [-9.676, 1.378, 5.838], [-3.872, 0.003, 5.79], [-5.82, 1.354, 5.785], [-3.874, 4.082, 7.697], [-11.586, 4.097, 7.771], [-7.77, 4.097, 7.771], [-1.915, 2.744, 7.691], [-5.833, 2.744, 7.691], [-9.678, 2.692, 7.827], [-3.876, 5.525, 9.564], [-5.839, 1.339, 9.578], [-1.914, 1.34, 9.578], [-11.616, 5.426, 9.741], [-7.745, 5.425, 9.741], [-9.68, 1.328, 9.828], [-3.879, 4.191, 11.457], [-5.716, 2.73, 11.443], [-2.04, 2.731, 11.444], [-0.057, 4.028, 11.681], [-7.702, 4.025, 11.681], [-9.685, 2.593, 11.876], [-9.683, 4.75, 13.256], [-2.781, 1.723, 13.448], [-4.972, 1.727, 13.45], [-3.877, 4.604, 13.799], [-0.71, 4.55, 13.938], [-7.053, 4.549, 13.937], [-9.686, 1.764, 14.21], [-5.425, 3.158, 15.214], [-2.334, 3.157, 15.216], [-2.307, 0.401, 15.271], [-5.455, 0.4, 15.264], [-11.076, 3.155, 15.491], [-8.292, 3.153, 15.492], [-11.084, 0.429, 15.526], [-8.285, 0.429, 15.525], [-3.883, 1.771, 17.55], [-1.022, 4.521, 17.538], [-6.735, 4.521, 17.528], [-3.878, 4.506, 17.497], [-1.003, 1.788, 17.551], [-6.751, 1.788, 17.551], [-9.682, 4.517, 17.682], [-9.682, 1.786, 17.712], [-11.172, 0.419, 19.679], [-8.18, 0.418, 19.678], [-8.177, 3.157, 19.674], [-5.319, 3.153, 19.641], [-5.318, 0.412, 19.646], [-2.456, 0.416, 19.643], [-2.451, 3.152, 19.638], [-11.174, 3.156, 19.678], [-9.65, 1.782, 21.728], [-9.662, 4.516, 21.716], [-6.747, 4.516, 21.772], [-6.747, 1.782, 21.753], [-3.905, 1.78, 21.752], [-3.897, 4.512, 21.744], [-1.016, 4.519, 21.729], [-1.013, 1.782, 21.72], [-11.136, 0.417, 23.748], [-8.171, 0.418, 23.831], [-8.178, 3.144, 23.841], [-5.337, 3.147, 23.901], [-5.335, 0.407, 23.882], [-2.459, 0.407, 23.82], [-2.451, 3.147, 23.822], [-11.134, 3.147, 23.75]]}}, {"contact_face": "(100)", "contact_strains_percent": [6.2, 0.2], "area_angstrom2": 105.9, "formula": "Al66P64Pb18Pd68", "electron_barrier_eV": 0.92, "hole_barrier_eV": 1.34, "interface_energy_J_per_m2": 0.42, "k_mesh": [4, 2, 1], "largest_force_eV_per_angstrom": 0.095, "relaxation_settled": true, "thickest_mixed_layer_angstrom": 1.9, "contact_atoms": 86, "contact_atoms_over_3.6_angstrom_from_the_semiconductors": 46, "structure_from_the_learned_potential": {"lattice_angstrom": [[-7.738, 5.472, 0.0], [-3.869, -10.944, 0.0], [1.538, 1.554, 38.556]], "species": ["Pb", "Pd", "Pd", "Pb", "Pb", "Pb", "Pd", "Pb", "Pd", "Pb", "Pd", "Pd", "Pd", "Pd", "Pd", "Pd", "Pd", "Pd", "Al", "Pd", "P", "Pd", "Al", "Al", "Pd", "P", "Pd", "Al", "Pd", "P", "Al", "P", "Al", "Pd", "Al", "P", "P", "P", "P", "Al", "Al", "Al", "P", "Al", "Al", "P", "Al", "Al", "Al", "Al", "P", "P", "P", "P", "Al", "P", "Al", "P", "Al", "P", "Al", "P", "Al", "P", "Al", "P", "Al", "P", "Al", "P", "Al", "P", "Al", "P", "Al", "P", "Al", "P", "Al", "P", "Al", "P", "Al", "P", "Al", "P", "Al", "P", "Al", "P", "Al", "P", "Al", "P", "Al", "P", "Al", "P", "Al", "P", "Al", "P", "Al", "P", "Al", "P", "Al", "P", "Al", "P", "Al", "P", "Al", "P", "Al", "P", "Al", "P", "Al", "P", "Al", "P", "Al", "P", "P", "P", "P", "P", "P", "Al", "Al", "Al", "Al", "Al", "Al", "Al", "P", "Al", "Al", "P", "Al", "P", "P", "P", "Pd", "Pd", "Pd", "P", "P", "Al", "P", "P", "Al", "Pd", "P", "Al", "Pd", "Al", "Al", "Pd", "Pd", "Pd", "Pd", "Pd", "Pd", "Pd", "Pd", "Pd", "Pb", "Pd", "Pb", "Pb", "Pb", "Pd", "Pb", "Pb", "Pd", "Pd", "Pd", "Pd", "Pd", "Pd", "Pd", "Pd", "Pd", "Pd", "Pd", "Pd", "Pd", "Pd", "Pd", "Pd", "Pb", "Pb", "Pb", "Pb", "Pb", "Pb", "Pd", "Pd", "Pd", "Pd", "Pd", "Pd", "Pd", "Pd", "Pd", "Pd", "Pd", "Pd", "Pd", "Pd", "Pd", "Pd", "Pd", "Pd"], "cartesian_positions_angstrom": [[-8.084, 2.239, -15.43], [-7.109, 4.994, -15.324], [-9.118, -0.468, -15.279], [-8.249, -6.886, -15.201], [-4.262, -5.1, -15.127], [-10.16, -3.248, -15.195], [-5.186, -7.848, -15.118], [-2.365, 0.448, -15.145], [-3.23, -2.257, -15.165], [-6.184, -1.466, -15.108], [-5.286, 1.181, -15.09], [-7.264, -4.096, -14.988], [-1.029, -1.577, -13.348], [-3.478, 2.246, -13.23], [-7.439, 0.84, -13.213], [-6.264, -6.034, -13.182], [-8.56, -2.334, -13.136], [-4.204, -9.725, -13.135], [-9.682, -0.052, -12.88], [-9.09, -5.384, -12.828], [-3.242, -2.156, -12.858], [-4.092, -4.267, -12.436], [-5.062, 0.482, -12.462], [-6.708, -3.761, -12.32], [-3.822, -6.996, -12.313], [-7.302, 4.861, -11.814], [-5.892, 2.831, -11.694], [-10.123, -3.337, -11.571], [-2.728, -0.156, -11.65], [-7.282, -0.995, -11.657], [-8.424, 2.32, -11.508], [-7.717, -6.887, -11.548], [-5.628, -8.391, -11.51], [-5.074, -1.851, -11.428], [-3.838, -5.569, -10.136], [-5.743, -4.023, -9.921], [-1.878, -4.107, -9.708], [-5.852, 1.521, -9.69], [-1.99, 1.272, -9.565], [-7.656, -5.472, -9.627], [-4.078, -0.033, -9.627], [-7.707, 5.508, -9.546], [-9.61, -4.124, -9.462], [-7.687, 0.014, -9.543], [-5.805, -2.802, -7.811], [-3.873, -6.769, -7.919], [-1.937, -2.765, -7.752], [-5.769, 2.776, -7.716], [-5.782, -8.177, -7.708], [-9.696, -2.657, -7.663], [-3.894, -1.418, -7.736], [-7.745, 4.064, -7.704], [-7.698, -6.817, -7.689], [-7.704, -1.4, -7.686], [-3.868, -0.01, -5.806], [-5.794, -4.11, -5.826], [-7.734, -5.445, -5.774], [-5.784, 1.375, -5.808], [-7.742, 5.471, -5.792], [-1.939, -4.123, -5.812], [-3.876, -5.498, -5.862], [-1.927, 1.369, -5.801], [-7.717, 0.01, -5.786], [-9.687, -4.093, -5.784], [-5.804, -8.208, -3.869], [-3.869, -1.368, -3.869], [-5.804, -2.736, -3.869], [-7.738, -6.84, -3.869], [-9.673, -2.736, -3.869], [-7.738, 4.104, -3.869], [-1.935, -2.736, -3.869], [-3.869, -6.84, -3.869], [-5.804, 2.736, -3.869], [-7.738, -1.368, -3.869], [-3.869, -5.472, -1.935], [-1.935, 1.368, -1.935], [-3.869, 0.0, -1.935], [-5.804, -4.104, -1.935], [-7.738, 0.0, -1.935], [-9.673, -4.104, -1.935], [-7.738, 5.472, -1.935], [-1.935, -4.104, -1.935], [-7.738, -5.472, -1.935], [-5.804, 1.368, -1.935], [-1.935, -2.736, 0.0], [-3.869, -6.84, 0.0], [-5.804, -8.208, 0.0], [-3.869, -1.368, 0.0], [-5.804, 2.736, 0.0], [-7.738, -1.368, 0.0], [-9.673, -2.736, 0.0], [-7.738, 4.104, 0.0], [-5.804, -2.736, 0.0], [-7.738, -6.84, 0.0], [-7.738, 5.472, 1.935], [-1.935, -4.104, 1.935], [-3.869, -5.472, 1.935], [-1.935, 1.368, 1.935], [-7.738, -5.472, 1.935], [-5.804, 1.368, 1.935], [-7.738, 0.0, 1.935], [-9.673, -4.104, 1.935], [-3.869, 0.0, 1.935], [-5.804, -4.104, 1.935], [-9.673, -2.736, 3.869], [-7.738, 4.104, 3.869], [-1.935, -2.736, 3.869], [-3.869, -6.84, 3.869], [-5.804, -2.736, 3.869], [-7.738, -6.84, 3.869], [-5.804, 2.736, 3.869], [-7.738, -1.368, 3.869], [-5.804, -8.208, 3.869], [-3.869, -1.368, 3.869], [-7.737, -0.006, 5.813], [-9.667, -4.128, 5.774], [-7.76, 5.497, 5.766], [-1.946, -4.115, 5.81], [-3.873, -0.01, 5.814], [-5.801, -4.095, 5.829], [-7.717, -5.477, 5.801], [-5.799, 1.362, 5.786], [-3.883, -5.48, 5.818], [-1.951, 1.382, 5.833], [-7.768, 4.078, 7.638], [-7.743, -1.399, 7.742], [-7.704, -6.846, 7.745], [-3.866, -6.872, 7.756], [-3.907, -1.356, 7.784], [-5.814, 2.787, 7.664], [-9.674, -2.748, 7.678], [-1.978, -2.723, 7.729], [-5.819, -2.766, 7.808], [-5.781, -8.226, 7.807], [-7.763, 5.406, 9.546], [-7.737, -5.415, 9.618], [-5.916, 1.467, 9.566], [-3.974, 0.13, 9.655], [-7.76, -0.007, 9.659], [-1.967, -4.111, 9.64], [-3.848, -5.549, 9.727], [-9.728, -4.044, 9.628], [-1.901, 1.327, 9.747], [-5.731, -4.101, 9.808], [-4.399, -2.554, 11.163], [-9.649, -2.341, 11.284], [-9.604, -5.806, 11.314], [-7.96, 4.178, 11.67], [-7.59, -7.218, 11.7], [-5.948, 2.449, 11.735], [-7.806, -1.018, 11.83], [-4.386, -0.343, 11.959], [-2.223, -3.489, 11.909], [-6.884, -4.722, 12.011], [-3.749, -6.326, 12.093], [-5.377, -9.46, 12.12], [-2.374, -1.058, 12.781], [-9.068, -4.043, 13.062], [-6.116, -2.413, 12.937], [-3.853, 1.675, 13.079], [-6.329, 0.252, 13.161], [-5.71, -7.178, 13.141], [-9.475, -0.082, 13.229], [-7.981, 2.507, 13.301], [-4.392, -4.39, 13.338], [-11.42, -5.3, 13.448], [-3.135, -7.999, 13.704], [-8.46, -6.367, 13.744], [-2.639, -3.469, 15.351], [-5.675, -2.552, 15.374], [-6.492, -5.281, 15.394], [-4.578, 0.128, 15.431], [-8.52, -1.685, 15.474], [-9.557, -4.369, 15.519], [-6.578, 3.7, 15.506], [-4.818, -9.036, 15.531], [-1.673, -0.836, 15.519], [-3.719, -6.094, 15.562], [-7.628, 0.986, 15.581], [-7.465, -8.098, 15.641], [-10.511, -2.549, 17.445], [-8.538, -6.213, 17.412], [-2.708, 0.995, 17.508], [-8.524, 2.852, 17.515], [-6.548, -0.808, 17.452], [-4.684, -4.342, 17.451], [-5.586, -7.112, 17.485], [-11.431, -5.343, 17.499], [-5.614, 1.92, 17.467], [-3.679, -1.698, 17.407], [-9.541, 0.152, 17.507], [-7.555, -3.509, 17.432], [-4.666, -8.952, 19.431], [-6.584, 3.774, 19.404], [-4.642, 0.089, 19.438], [-2.767, -3.5, 19.436], [-8.529, -1.677, 19.402], [-6.572, -5.315, 19.401], [-3.746, -6.184, 19.466], [-9.489, -4.397, 19.392], [-7.541, -8.058, 19.376], [-1.788, -0.795, 19.45], [-7.543, 1.013, 19.442], [-5.587, -2.601, 19.456], [-10.488, -2.565, 21.353], [-8.477, -6.262, 21.325], [-2.726, 1.064, 21.378], [-8.574, 2.882, 21.38], [-6.572, -0.809, 21.426], [-4.7, -4.401, 21.531], [-5.66, -7.136, 21.433], [-11.44, -5.302, 21.346], [-5.565, 1.921, 21.341], [-3.685, -1.705, 21.491], [-9.518, 0.151, 21.386], [-7.533, -3.487, 21.357]]}, "structure_relaxed_in_r2scan": {"lattice_angstrom": [[-7.738, 5.472, 0.0], [-3.869, -10.944, 0.0], [1.529, 1.552, 38.535]], "species": ["Pb", "Pd", "Pd", "Pb", "Pb", "Pb", "Pd", "Pb", "Pd", "Pb", "Pd", "Pd", "Pd", "Pd", "Pd", "Pd", "Pd", "Pd", "Al", "Pd", "P", "Pd", "Al", "Al", "Pd", "P", "Pd", "Al", "Pd", "P", "Al", "P", "Al", "Pd", "Al", "P", "P", "P", "P", "Al", "Al", "Al", "P", "Al", "Al", "P", "Al", "Al", "Al", "Al", "P", "P", "P", "P", "Al", "P", "Al", "P", "Al", "P", "Al", "P", "Al", "P", "Al", "P", "Al", "P", "Al", "P", "Al", "P", "Al", "P", "Al", "P", "Al", "P", "Al", "P", "Al", "P", "Al", "P", "Al", "P", "Al", "P", "Al", "P", "Al", "P", "Al", "P", "Al", "P", "Al", "P", "Al", "P", "Al", "P", "Al", "P", "Al", "P", "Al", "P", "Al", "P", "Al", "P", "Al", "P", "Al", "P", "Al", "P", "Al", "P", "Al", "P", "Al", "P", "P", "P", "P", "P", "P", "Al", "Al", "Al", "Al", "Al", "Al", "Al", "P", "Al", "Al", "P", "Al", "P", "P", "P", "Pd", "Pd", "Pd", "P", "P", "Al", "P", "P", "Al", "Pd", "P", "Al", "Pd", "Al", "Al", "Pd", "Pd", "Pd", "Pd", "Pd", "Pd", "Pd", "Pd", "Pd", "Pb", "Pd", "Pb", "Pb", "Pb", "Pd", "Pb", "Pb", "Pd", "Pd", "Pd", "Pd", "Pd", "Pd", "Pd", "Pd", "Pd", "Pd", "Pd", "Pd", "Pd", "Pd", "Pd", "Pd", "Pb", "Pb", "Pb", "Pb", "Pb", "Pb", "Pd", "Pd", "Pd", "Pd", "Pd", "Pd", "Pd", "Pd", "Pd", "Pd", "Pd", "Pd", "Pd", "Pd", "Pd", "Pd", "Pd", "Pd"], "cartesian_positions_angstrom": [[-8.089, 2.233, -15.457], [-7.112, 5.008, -15.314], [-9.108, -0.478, -15.266], [-8.246, -6.871, -15.225], [-4.257, -5.076, -15.121], [-10.167, -3.222, -15.219], [-5.175, -7.828, -15.127], [-2.341, 0.457, -15.173], [-3.242, -2.218, -15.209], [-6.182, -1.463, -15.157], [-5.297, 1.188, -15.113], [-7.294, -4.077, -14.999], [-1.047, -1.598, -13.357], [-3.419, 2.262, -13.288], [-7.443, 0.829, -13.192], [-6.277, -6.007, -13.199], [-8.553, -2.314, -13.139], [-4.193, -9.704, -13.106], [-9.716, -0.021, -12.9], [-9.135, -5.393, -12.842], [-3.258, -2.194, -12.902], [-4.131, -4.258, -12.354], [-5.017, 0.512, -12.574], [-6.711, -3.746, -12.32], [-3.83, -6.967, -12.278], [-7.302, 4.812, -11.855], [-5.824, 2.769, -11.667], [-10.111, -3.293, -11.572], [-2.743, -0.155, -11.704], [-7.327, -1.0, -11.628], [-8.385, 2.331, -11.493], [-7.705, -6.856, -11.512], [-5.642, -8.345, -11.507], [-5.092, -1.775, -11.523], [-3.832, -5.57, -10.11], [-5.769, -4.054, -9.897], [-1.868, -4.1, -9.691], [-5.854, 1.481, -9.656], [-1.999, 1.244, -9.601], [-7.658, -5.474, -9.597], [-4.083, -0.071, -9.66], [-7.7, 5.496, -9.581], [-9.616, -4.132, -9.472], [-7.697, 0.005, -9.511], [-5.799, -2.804, -7.824], [-3.881, -6.769, -7.914], [-1.931, -2.762, -7.742], [-5.779, 2.771, -7.712], [-5.784, -8.198, -7.734], [-9.707, -2.665, -7.667], [-3.889, -1.42, -7.737], [-7.745, 4.077, -7.711], [-7.703, -6.834, -7.684], [-7.709, -1.416, -7.672], [-3.869, -0.013, -5.816], [-5.793, -4.105, -5.828], [-7.73, -5.449, -5.779], [-5.788, 1.37, -5.8], [-7.743, 5.476, -5.796], [-1.942, -4.125, -5.805], [-3.88, -5.499, -5.865], [-1.932, 1.368, -5.806], [-7.721, 0.007, -5.788], [-9.685, -4.096, -5.783], [-5.804, -8.208, -3.869], [-3.869, -1.368, -3.869], [-5.804, -2.736, -3.869], [-7.738, -6.84, -3.869], [-9.673, -2.736, -3.869], [-7.738, 4.104, -3.869], [-1.935, -2.736, -3.869], [-3.869, -6.84, -3.869], [-5.804, 2.736, -3.869], [-7.738, -1.368, -3.869], [-3.869, -5.472, -1.935], [-1.935, 1.368, -1.935], [-3.869, 0.0, -1.935], [-5.804, -4.104, -1.935], [-7.738, 0.0, -1.935], [-9.673, -4.104, -1.935], [-7.738, 5.472, -1.935], [-1.935, -4.104, -1.935], [-7.738, -5.472, -1.935], [-5.804, 1.368, -1.935], [-1.935, -2.736, 0.0], [-3.869, -6.84, 0.0], [-5.804, -8.208, 0.0], [-3.869, -1.368, 0.0], [-5.804, 2.736, 0.0], [-7.738, -1.368, 0.0], [-9.673, -2.736, 0.0], [-7.738, 4.104, 0.0], [-5.804, -2.736, 0.0], [-7.738, -6.84, 0.0], [-7.738, 5.472, 1.935], [-1.935, -4.104, 1.935], [-3.869, -5.472, 1.935], [-1.935, 1.368, 1.935], [-7.738, -5.472, 1.935], [-5.804, 1.368, 1.935], [-7.738, 0.0, 1.935], [-9.673, -4.104, 1.935], [-3.869, 0.0, 1.935], [-5.804, -4.104, 1.935], [-9.673, -2.736, 3.869], [-7.738, 4.104, 3.869], [-1.935, -2.736, 3.869], [-3.869, -6.84, 3.869], [-5.804, -2.736, 3.869], [-7.738, -6.84, 3.869], [-5.804, 2.736, 3.869], [-7.738, -1.368, 3.869], [-5.804, -8.208, 3.869], [-3.869, -1.368, 3.869], [-7.733, -0.001, 5.816], [-9.662, -4.127, 5.771], [-7.757, 5.496, 5.778], [-1.943, -4.109, 5.812], [-3.866, -0.008, 5.823], [-5.798, -4.09, 5.821], [-7.713, -5.48, 5.812], [-5.795, 1.362, 5.787], [-3.879, -5.475, 5.822], [-1.947, 1.387, 5.834], [-7.759, 4.076, 7.654], [-7.731, -1.387, 7.749], [-7.705, -6.85, 7.758], [-3.862, -6.86, 7.761], [-3.892, -1.343, 7.799], [-5.808, 2.777, 7.68], [-9.669, -2.732, 7.664], [-1.972, -2.728, 7.746], [-5.8, -2.753, 7.793], [-5.773, -8.23, 7.82], [-7.761, 5.403, 9.564], [-7.729, -5.39, 9.61], [-5.888, 1.462, 9.592], [-3.953, 0.119, 9.7], [-7.745, 0.009, 9.662], [-1.953, -4.118, 9.656], [-3.828, -5.547, 9.735], [-9.728, -4.04, 9.588], [-1.886, 1.326, 9.763], [-5.73, -4.134, 9.742], [-4.524, -2.613, 11.174], [-9.687, -2.326, 11.237], [-9.558, -5.769, 11.284], [-7.919, 4.158, 11.675], [-7.589, -7.226, 11.737], [-5.936, 2.484, 11.75], [-7.815, -1.058, 11.819], [-4.386, -0.423, 11.99], [-2.274, -3.429, 11.917], [-6.836, -4.698, 11.998], [-3.743, -6.311, 12.106], [-5.336, -9.42, 12.15], [-2.32, -0.992, 12.764], [-9.029, -4.021, 13.055], [-6.149, -2.426, 13.007], [-3.828, 1.627, 13.051], [-6.356, 0.258, 13.134], [-5.688, -7.16, 13.157], [-9.459, -0.087, 13.188], [-8.006, 2.473, 13.295], [-4.358, -4.392, 13.367], [-11.372, -5.265, 13.434], [-3.113, -7.998, 13.696], [-8.448, -6.349, 13.744], [-2.62, -3.459, 15.379], [-5.691, -2.576, 15.417], [-6.504, -5.281, 15.424], [-4.609, 0.138, 15.446], [-8.526, -1.684, 15.492], [-9.559, -4.349, 15.523], [-6.596, 3.701, 15.506], [-4.792, -9.019, 15.555], [-1.716, -0.795, 15.533], [-3.724, -6.102, 15.592], [-7.638, 0.972, 15.56], [-7.462, -8.1, 15.619], [-10.508, -2.547, 17.475], [-8.558, -6.206, 17.402], [-2.72, 1.015, 17.521], [-8.522, 2.863, 17.505], [-6.557, -0.806, 17.472], [-4.686, -4.34, 17.465], [-5.592, -7.114, 17.488], [-11.432, -5.333, 17.5], [-5.628, 1.921, 17.445], [-3.703, -1.705, 17.383], [-9.551, 0.161, 17.516], [-7.568, -3.514, 17.444], [-4.675, -8.939, 19.423], [-6.589, 3.784, 19.389], [-4.632, 0.085, 19.413], [-2.775, -3.491, 19.43], [-8.535, -1.675, 19.396], [-6.583, -5.312, 19.394], [-3.762, -6.167, 19.469], [-9.484, -4.4, 19.39], [-7.57, -8.039, 19.358], [-1.802, -0.803, 19.444], [-7.553, 1.019, 19.426], [-5.586, -2.602, 19.466], [-10.496, -2.548, 21.318], [-8.479, -6.259, 21.318], [-2.737, 1.076, 21.333], [-8.573, 2.878, 21.359], [-6.582, -0.798, 21.393], [-4.719, -4.404, 21.523], [-5.673, -7.137, 21.43], [-11.438, -5.291, 21.304], [-5.571, 1.913, 21.3], [-3.7, -1.713, 21.481], [-9.53, 0.164, 21.372], [-7.55, -3.477, 21.342]]}}, {"contact_face": "(110)", "contact_strains_percent": [-5.0, -5.0], "area_angstrom2": 63.5, "formula": "Al42P41Pb12Pd49", "electron_barrier_eV": 0.97, "hole_barrier_eV": 1.29, "interface_energy_J_per_m2": 0.2, "rough_electron_barriers_at_the_semiconductors_upper_and_lower_faces_from_the_field_in_its_middle_eV": [0.92, 1.02], "k_mesh": [4, 4, 1], "largest_force_eV_per_angstrom": 0.057, "relaxation_settled": true, "thickest_mixed_layer_angstrom": 1.9, "contact_atoms": 61, "contact_atoms_over_3.6_angstrom_from_the_semiconductors": 34, "structure_from_the_learned_potential": {"lattice_angstrom": [[3.869, 5.472, 0.0], [-7.738, 5.472, 0.0], [-2.677, -0.631, 41.852]], "species": ["Pb", "Pb", "Pb", "Pd", "Pd", "Pd", "Pd", "Pd", "Pd", "Pd", "Pd", "Pd", "P", "Al", "Al", "Pd", "P", "Pd", "Pd", "Al", "P", "Pd", "Pd", "P", "Al", "Al", "P", "P", "Al", "P", "P", "P", "Al", "Al", "Al", "Al", "Al", "Al", "P", "P", "P", "Al", "P", "Al", "P", "Al", "P", "Al", "P", "Al", "P", "Al", "P", "Al", "P", "Al", "P", "Al", "P", "Al", "P", "Al", "P", "Al", "P", "Al", "P", "Al", "P", "Al", "P", "Al", "P", "Al", "P", "Al", "P", "Al", "P", "Al", "P", "Al", "P", "P", "P", "P", "Al", "Al", "Al", "Al", "Al", "P", "P", "Al", "P", "Pd", "P", "Pd", "P", "Al", "Pd", "Pd", "Al", "Al", "Pd", "Pd", "Pd", "Pd", "Pd", "Pb", "Pb", "Pd", "Pb", "Pd", "Pd", "Pd", "Pd", "Pd", "Pd", "Pd", "Pb", "Pb", "Pb", "Pd", "Pd", "Pd", "Pd", "Pd", "Pd", "Pd", "Pd", "Pd", "Pb", "Pb", "Pb", "Pd", "Pd", "Pd", "Pd", "Pd", "Pd", "Pd", "Pd", "Pd"], "cartesian_positions_angstrom": [[-5.083, 4.691, -17.65], [1.401, 2.922, -17.648], [0.055, 6.554, -17.612], [-1.18, 1.939, -17.569], [-2.485, 5.728, -17.542], [-3.787, 9.208, -17.533], [-3.152, 3.397, -16.159], [-7.029, 5.949, -15.968], [-0.589, 4.256, -15.943], [-4.444, 6.868, -15.895], [1.869, 5.41, -15.689], [-1.984, 8.17, -15.62], [-0.969, 2.096, -15.177], [-2.448, 5.629, -14.989], [-4.104, 9.329, -14.966], [1.308, 2.85, -14.423], [-5.78, 6.15, -13.909], [-4.301, 4.418, -13.847], [1.063, 7.502, -13.818], [0.258, 5.185, -13.684], [-1.31, 7.203, -13.562], [-0.33, 0.618, -13.32], [-3.895, 7.585, -13.228], [-3.889, 9.71, -11.745], [-5.785, 8.262, -11.62], [-1.953, 2.664, -11.602], [-0.025, 4.066, -11.618], [-3.792, 4.172, -11.546], [-1.889, 8.367, -11.488], [-5.818, 6.841, -9.716], [1.944, 6.794, -9.662], [-1.914, 6.889, -9.645], [-3.862, 10.908, -9.676], [-0.013, 5.474, -9.682], [-3.843, 5.551, -9.666], [-5.811, 8.204, -7.759], [-1.939, 2.732, -7.742], [-1.909, 8.229, -7.708], [-3.854, 4.132, -7.75], [-0.006, 4.101, -7.748], [-3.864, 9.56, -7.735], [-3.863, 5.48, -5.801], [-1.925, 6.841, -5.794], [-7.739, 5.474, -5.806], [-5.803, 6.842, -5.815], [0.002, 5.469, -5.805], [-1.936, 1.367, -5.806], [-1.935, 8.208, -3.869], [-3.869, 4.104, -3.869], [1.935, 2.736, -3.869], [-3.869, 9.576, -3.869], [-1.935, 2.736, -3.869], [0.0, 4.104, -3.869], [-3.869, 5.472, -1.935], [-1.935, 6.84, -1.935], [-7.738, 5.472, -1.935], [-5.804, 6.84, -1.935], [0.0, 5.472, -1.935], [-1.935, 1.368, -1.935], [-1.935, 8.208, 0.0], [-3.869, 4.104, 0.0], [-5.804, 8.208, 0.0], [-3.869, 9.576, 0.0], [-1.935, 2.736, 0.0], [0.0, 4.104, 0.0], [-3.869, 5.472, 1.935], [-1.935, 6.84, 1.935], [-7.738, 5.472, 1.935], [-5.804, 6.84, 1.935], [0.0, 5.472, 1.935], [-1.935, 1.368, 1.935], [-1.935, 8.208, 3.869], [-3.869, 4.104, 3.869], [-5.804, 8.208, 3.869], [-3.869, 9.576, 3.869], [-1.935, 2.736, 3.869], [0.0, 4.104, 3.869], [-3.858, 5.468, 5.805], [-1.942, 6.855, 5.815], [-7.752, 5.474, 5.814], [-5.8, 6.821, 5.794], [-0.01, 5.486, 5.776], [-1.945, 1.371, 5.825], [-0.008, 4.058, 7.648], [-3.87, 4.097, 7.764], [-3.896, 9.595, 7.773], [-1.953, 8.242, 7.747], [-5.8, 8.216, 7.7], [-1.95, 2.72, 7.798], [-0.034, 5.456, 9.51], [-3.864, 5.546, 9.643], [-5.822, 6.838, 9.629], [-1.915, 6.874, 9.673], [-3.884, 10.922, 9.753], [1.894, 6.86, 9.801], [-2.867, 3.576, 10.75], [0.079, 4.003, 11.428], [-1.679, 8.247, 11.539], [-3.377, 9.819, 11.858], [-5.984, 7.699, 11.818], [0.383, 6.57, 11.9], [-4.895, 5.405, 12.039], [-2.48, 6.011, 12.331], [-1.308, 2.18, 12.404], [2.124, 4.623, 12.557], [-3.943, 7.942, 13.291], [-7.281, 6.162, 13.388], [-3.305, 3.595, 13.443], [-0.736, 4.603, 13.504], [-0.027, 6.845, 14.889], [-5.312, 4.903, 14.926], [-2.715, 5.978, 14.881], [1.512, 3.215, 14.925], [-1.241, 2.239, 14.908], [-0.657, 4.56, 16.41], [-3.234, 3.629, 16.434], [-7.097, 6.366, 16.451], [-1.952, 8.167, 16.495], [1.912, 5.48, 16.489], [-4.524, 7.256, 16.516], [-1.3, 2.279, 18.014], [-2.58, 5.88, 18.029], [-3.883, 9.566, 17.993], [1.271, 3.197, 18.007], [-0.012, 6.825, 18.036], [-5.171, 4.976, 18.025], [-7.11, 6.373, 19.551], [-0.656, 4.539, 19.576], [-1.954, 8.181, 19.58], [1.927, 5.46, 19.584], [-3.234, 3.622, 19.581], [-4.528, 7.282, 19.555], [-0.011, 6.822, 21.119], [-5.173, 4.994, 21.101], [1.276, 3.17, 21.108], [-1.301, 2.259, 21.142], [-2.592, 5.905, 21.132], [-3.88, 9.563, 21.111], [1.922, 5.428, 22.698], [-3.25, 3.641, 22.703], [-4.53, 7.282, 22.646], [-0.654, 4.552, 22.682], [-1.939, 8.195, 22.696], [-7.096, 6.347, 22.686]]}, "structure_relaxed_in_r2scan": {"lattice_angstrom": [[3.869, 5.472, 0.0], [-7.738, 5.472, 0.0], [-2.686, -0.613, 41.865]], "species": ["Pb", "Pb", "Pb", "Pd", "Pd", "Pd", "Pd", "Pd", "Pd", "Pd", "Pd", "Pd", "P", "Al", "Al", "Pd", "P", "Pd", "Pd", "Al", "P", "Pd", "Pd", "P", "Al", "Al", "P", "P", "Al", "P", "P", "P", "Al", "Al", "Al", "Al", "Al", "Al", "P", "P", "P", "Al", "P", "Al", "P", "Al", "P", "Al", "P", "Al", "P", "Al", "P", "Al", "P", "Al", "P", "Al", "P", "Al", "P", "Al", "P", "Al", "P", "Al", "P", "Al", "P", "Al", "P", "Al", "P", "Al", "P", "Al", "P", "Al", "P", "Al", "P", "Al", "P", "P", "P", "P", "Al", "Al", "Al", "Al", "Al", "P", "P", "Al", "P", "Pd", "P", "Pd", "P", "Al", "Pd", "Pd", "Al", "Al", "Pd", "Pd", "Pd", "Pd", "Pd", "Pb", "Pb", "Pd", "Pb", "Pd", "Pd", "Pd", "Pd", "Pd", "Pd", "Pd", "Pb", "Pb", "Pb", "Pd", "Pd", "Pd", "Pd", "Pd", "Pd", "Pd", "Pd", "Pd", "Pb", "Pb", "Pb", "Pd", "Pd", "Pd", "Pd", "Pd", "Pd", "Pd", "Pd", "Pd"], "cartesian_positions_angstrom": [[-5.068, 4.696, -17.681], [1.409, 2.916, -17.653], [0.075, 6.52, -17.642], [-1.18, 1.922, -17.549], [-2.462, 5.712, -17.54], [-3.775, 9.198, -17.567], [-3.185, 3.383, -16.179], [-7.021, 5.92, -15.988], [-0.619, 4.237, -15.914], [-4.421, 6.872, -15.925], [1.859, 5.402, -15.642], [-1.994, 8.148, -15.62], [-0.931, 2.062, -15.144], [-2.47, 5.604, -14.975], [-4.113, 9.318, -14.996], [1.317, 2.834, -14.424], [-5.716, 6.13, -13.931], [-4.303, 4.338, -13.819], [1.07, 7.493, -13.837], [0.234, 5.16, -13.685], [-1.309, 7.196, -13.564], [-0.255, 0.637, -13.304], [-3.916, 7.605, -13.208], [-3.894, 9.715, -11.748], [-5.831, 8.262, -11.655], [-1.918, 2.636, -11.624], [-0.04, 4.105, -11.597], [-3.78, 4.128, -11.52], [-1.893, 8.358, -11.499], [-5.828, 6.863, -9.724], [1.946, 6.803, -9.654], [-1.93, 6.894, -9.645], [-3.864, 10.909, -9.682], [-0.016, 5.492, -9.674], [-3.862, 5.558, -9.678], [-5.815, 8.215, -7.766], [-1.942, 2.742, -7.75], [-1.917, 8.234, -7.712], [-3.86, 4.139, -7.757], [-0.01, 4.112, -7.745], [-3.867, 9.571, -7.733], [-3.866, 5.48, -5.806], [-1.927, 6.844, -5.795], [-7.741, 5.478, -5.806], [-5.805, 6.848, -5.819], [0.002, 5.471, -5.806], [-1.937, 1.376, -5.807], [-1.935, 8.208, -3.869], [-3.869, 4.104, -3.869], [1.935, 2.736, -3.869], [-3.869, 9.576, -3.869], [-1.935, 2.736, -3.869], [0.0, 4.104, -3.869], [-3.869, 5.472, -1.935], [-1.935, 6.84, -1.935], [-7.738, 5.472, -1.935], [-5.804, 6.84, -1.935], [0.0, 5.472, -1.935], [-1.935, 1.368, -1.935], [-1.935, 8.208, 0.0], [-3.869, 4.104, 0.0], [-5.804, 8.208, 0.0], [-3.869, 9.576, 0.0], [-1.935, 2.736, 0.0], [0.0, 4.104, 0.0], [-3.869, 5.472, 1.935], [-1.935, 6.84, 1.935], [-7.738, 5.472, 1.935], [-5.804, 6.84, 1.935], [0.0, 5.472, 1.935], [-1.935, 1.368, 1.935], [-1.935, 8.208, 3.869], [-3.869, 4.104, 3.869], [-5.804, 8.208, 3.869], [-3.869, 9.576, 3.869], [-1.935, 2.736, 3.869], [0.0, 4.104, 3.869], [-3.862, 5.465, 5.812], [-1.943, 6.854, 5.814], [-7.746, 5.47, 5.82], [-5.796, 6.824, 5.797], [-0.011, 5.483, 5.778], [-1.942, 1.367, 5.822], [-0.01, 4.048, 7.641], [-3.878, 4.09, 7.76], [-3.886, 9.597, 7.783], [-1.95, 8.226, 7.756], [-5.794, 8.219, 7.703], [-1.957, 2.712, 7.79], [-0.025, 5.429, 9.515], [-3.907, 5.498, 9.685], [-5.83, 6.841, 9.625], [-1.924, 6.798, 9.639], [-3.883, 10.921, 9.765], [1.884, 6.843, 9.783], [-2.804, 3.541, 10.729], [0.1, 3.998, 11.428], [-1.698, 8.275, 11.444], [-3.37, 9.85, 11.881], [-5.987, 7.694, 11.83], [0.351, 6.585, 11.905], [-4.882, 5.391, 12.083], [-2.479, 6.035, 12.336], [-1.324, 2.179, 12.406], [2.137, 4.617, 12.557], [-3.923, 7.948, 13.278], [-7.292, 6.186, 13.403], [-3.266, 3.606, 13.435], [-0.728, 4.625, 13.493], [-0.024, 6.87, 14.897], [-5.3, 4.94, 14.956], [-2.719, 5.992, 14.878], [1.535, 3.223, 14.94], [-1.217, 2.269, 14.907], [-0.649, 4.571, 16.395], [-3.23, 3.629, 16.423], [-7.092, 6.39, 16.465], [-1.952, 8.187, 16.472], [1.914, 5.489, 16.47], [-4.524, 7.264, 16.536], [-1.295, 2.299, 18.014], [-2.57, 5.889, 18.008], [-3.88, 9.573, 17.993], [1.275, 3.222, 18.029], [-0.005, 6.835, 18.033], [-5.168, 4.979, 18.033], [-7.114, 6.381, 19.55], [-0.661, 4.553, 19.599], [-1.953, 8.177, 19.576], [1.925, 5.481, 19.589], [-3.23, 3.633, 19.586], [-4.528, 7.277, 19.562], [-0.012, 6.832, 21.122], [-5.177, 4.996, 21.108], [1.282, 3.17, 21.097], [-1.298, 2.26, 21.145], [-2.604, 5.91, 21.135], [-3.885, 9.565, 21.104], [1.918, 5.439, 22.701], [-3.25, 3.628, 22.714], [-4.529, 7.289, 22.675], [-0.658, 4.555, 22.678], [-1.94, 8.186, 22.697], [-7.097, 6.349, 22.686]]}}, {"contact_face": "(110)", "contact_strains_percent": [-5.0, -5.0], "area_angstrom2": 42.3, "formula": "Al26P26Pb8Pd31", "electron_barrier_eV": 0.8, "hole_barrier_eV": 1.46, "interface_energy_J_per_m2": 0.2, "k_mesh": [4, 4, 1], "largest_force_eV_per_angstrom": 0.088, "relaxation_settled": true, "thickest_mixed_layer_angstrom": 1.5, "contact_atoms": 39, "contact_atoms_over_3.6_angstrom_from_the_semiconductors": 22, "structure_from_the_learned_potential": {"lattice_angstrom": [[3.869, 5.472, 0.0], [-3.869, 5.472, 0.0], [-0.002, 2.764, 39.247]], "species": ["Pd", "Pd", "Pd", "Pd", "Pb", "Pb", "Pd", "Pd", "Pd", "Pd", "Pd", "Pd", "Al", "Al", "P", "P", "Pd", "P", "P", "Al", "Al", "Al", "Al", "P", "P", "Al", "P", "Al", "P", "Al", "P", "Al", "P", "Al", "P", "Al", "P", "Al", "P", "Al", "P", "Al", "P", "Al", "P", "Al", "P", "Al", "P", "Al", "P", "Al", "P", "P", "P", "Al", "Al", "Al", "Al", "P", "P", "Pd", "Pd", "P", "P", "Al", "Al", "Pd", "Pd", "Pd", "Pd", "Pd", "Pd", "Pb", "Pb", "Pd", "Pd", "Pd", "Pd", "Pb", "Pb", "Pd", "Pd", "Pd", "Pd", "Pd", "Pd", "Pb", "Pb", "Pd", "Pd"], "cartesian_positions_angstrom": [[-0.017, 0.463, -16.446], [0.037, 5.934, -16.447], [0.017, 3.178, -16.446], [0.001, 8.649, -16.445], [-1.926, 4.549, -14.96], [1.945, 4.556, -14.927], [-1.924, 7.277, -14.836], [1.945, 7.318, -14.773], [0.017, 5.919, -13.275], [0.004, 0.447, -13.276], [-0.134, 8.588, -13.167], [0.15, 3.116, -13.166], [1.944, 7.393, -12.182], [-1.925, 7.169, -12.103], [0.792, 9.966, -11.603], [-0.78, 4.494, -11.605], [1.944, 4.77, -11.524], [1.94, 6.791, -9.811], [-1.926, 6.993, -9.68], [-0.062, 5.508, -9.583], [0.076, 10.983, -9.581], [1.939, 8.168, -7.78], [-1.929, 8.298, -7.736], [-0.033, 4.104, -7.707], [0.043, 9.577, -7.707], [-3.846, 5.483, -5.784], [-1.932, 6.871, -5.826], [-0.018, 5.483, -5.785], [1.938, 6.822, -5.827], [1.935, 2.736, -3.869], [0.0, 9.576, -3.869], [1.935, 8.208, -3.869], [0.0, 4.104, -3.869], [-3.869, 5.472, -1.935], [-1.935, 6.84, -1.935], [0.0, 5.472, -1.935], [1.935, 6.84, -1.935], [1.935, 2.736, 0.0], [0.0, 9.576, 0.0], [-1.935, 2.736, 0.0], [0.0, 4.104, 0.0], [-3.869, 5.472, 1.935], [-1.935, 6.84, 1.935], [0.0, 5.472, 1.935], [1.935, 6.84, 1.935], [-1.935, 8.208, 3.869], [0.0, 9.576, 3.869], [-1.935, 2.736, 3.869], [0.0, 4.104, 3.869], [-3.89, 5.473, 5.792], [-1.942, 6.822, 5.828], [0.012, 5.478, 5.794], [1.934, 6.854, 5.804], [-0.034, 9.552, 7.707], [0.021, 4.103, 7.738], [1.924, 8.253, 7.717], [-1.939, 8.158, 7.785], [-0.08, 10.926, 9.606], [0.008, 5.439, 9.695], [1.894, 6.921, 9.639], [-1.964, 6.792, 9.834], [-0.165, 2.708, 10.692], [-1.941, 4.779, 11.596], [-0.736, 9.958, 11.679], [0.864, 4.552, 11.747], [1.924, 7.32, 12.246], [-1.916, 7.377, 12.288], [0.108, 8.644, 13.327], [-0.003, 0.508, 13.32], [0.012, 5.983, 13.36], [-0.04, 3.215, 13.442], [-1.911, 7.325, 14.911], [1.941, 7.304, 14.955], [-1.936, 4.598, 15.04], [1.955, 4.584, 15.093], [0.023, 8.677, 16.565], [-0.001, 3.205, 16.556], [-0.012, 5.96, 16.579], [0.032, 0.494, 16.575], [1.945, 7.316, 18.139], [-1.925, 7.321, 18.142], [-1.925, 4.578, 18.135], [1.945, 4.584, 18.118], [0.015, 3.216, 19.683], [0.002, 8.687, 19.687], [0.008, 0.479, 19.685], [0.01, 5.951, 19.685], [1.943, 4.577, 21.24], [-1.926, 4.585, 21.222], [1.944, 7.315, 21.232], [-1.927, 7.319, 21.253]]}, "structure_relaxed_in_r2scan": {"lattice_angstrom": [[3.869, 5.472, 0.0], [-3.869, 5.472, 0.0], [0.008, 2.764, 39.252]], "species": ["Pd", "Pd", "Pd", "Pd", "Pb", "Pb", "Pd", "Pd", "Pd", "Pd", "Pd", "Pd", "Al", "Al", "P", "P", "Pd", "P", "P", "Al", "Al", "Al", "Al", "P", "P", "Al", "P", "Al", "P", "Al", "P", "Al", "P", "Al", "P", "Al", "P", "Al", "P", "Al", "P", "Al", "P", "Al", "P", "Al", "P", "Al", "P", "Al", "P", "Al", "P", "P", "P", "Al", "Al", "Al", "Al", "P", "P", "Pd", "Pd", "P", "P", "Al", "Al", "Pd", "Pd", "Pd", "Pd", "Pd", "Pd", "Pb", "Pb", "Pd", "Pd", "Pd", "Pd", "Pb", "Pb", "Pd", "Pd", "Pd", "Pd", "Pd", "Pd", "Pb", "Pb", "Pd", "Pd"], "cartesian_positions_angstrom": [[-0.009, 0.458, -16.445], [0.024, 5.929, -16.444], [0.003, 3.191, -16.453], [0.014, 8.662, -16.457], [-1.929, 4.546, -14.944], [1.943, 4.561, -14.909], [-1.925, 7.3, -14.864], [1.944, 7.314, -14.808], [-0.01, 5.929, -13.281], [0.03, 0.457, -13.276], [-0.122, 8.592, -13.155], [0.137, 3.118, -13.155], [1.941, 7.364, -12.2], [-1.925, 7.204, -12.097], [0.806, 9.964, -11.596], [-0.787, 4.498, -11.6], [1.943, 4.785, -11.512], [1.943, 6.77, -9.82], [-1.927, 6.986, -9.673], [-0.071, 5.501, -9.585], [0.088, 10.972, -9.584], [1.94, 8.149, -7.799], [-1.93, 8.293, -7.741], [-0.036, 4.095, -7.706], [0.046, 9.567, -7.705], [-3.846, 5.479, -5.792], [-1.932, 6.873, -5.823], [-0.018, 5.48, -5.792], [1.938, 6.824, -5.826], [1.935, 2.736, -3.869], [0.0, 9.576, -3.869], [1.935, 8.208, -3.869], [0.0, 4.104, -3.869], [-3.869, 5.472, -1.935], [-1.935, 6.84, -1.935], [0.0, 5.472, -1.935], [1.935, 6.84, -1.935], [1.935, 2.736, 0.0], [0.0, 9.576, 0.0], [-1.935, 2.736, 0.0], [0.0, 4.104, 0.0], [-3.869, 5.472, 1.935], [-1.935, 6.84, 1.935], [0.0, 5.472, 1.935], [1.935, 6.84, 1.935], [-1.935, 8.208, 3.869], [0.0, 9.576, 3.869], [-1.935, 2.736, 3.869], [0.0, 4.104, 3.869], [-3.89, 5.472, 5.794], [-1.945, 6.828, 5.824], [0.012, 5.484, 5.797], [1.936, 6.857, 5.788], [-0.036, 9.536, 7.692], [0.023, 4.124, 7.734], [1.938, 8.262, 7.693], [-1.953, 8.157, 7.791], [-0.106, 10.909, 9.588], [0.034, 5.484, 9.695], [1.92, 6.938, 9.599], [-1.995, 6.779, 9.823], [-0.18, 2.644, 10.819], [-1.921, 4.736, 11.633], [-0.767, 9.989, 11.669], [0.834, 4.557, 11.736], [1.914, 7.371, 12.343], [-1.911, 7.327, 12.306], [0.035, 8.648, 13.331], [-0.003, 0.522, 13.33], [0.036, 5.986, 13.375], [0.033, 3.213, 13.528], [-1.884, 7.301, 14.982], [1.927, 7.318, 14.991], [-1.942, 4.596, 15.039], [1.972, 4.586, 15.099], [0.029, 8.69, 16.598], [0.005, 3.217, 16.559], [0.016, 5.952, 16.604], [0.021, 0.492, 16.589], [1.951, 7.32, 18.145], [-1.919, 7.325, 18.142], [-1.919, 4.583, 18.141], [1.948, 4.586, 18.145], [0.014, 3.221, 19.69], [0.016, 8.692, 19.692], [0.012, 0.481, 19.688], [0.019, 5.952, 19.692], [1.948, 4.584, 21.265], [-1.92, 4.588, 21.241], [1.951, 7.323, 21.242], [-1.919, 7.324, 21.234]]}}], "notes_on_the_results": {"notes": ["in all of its cells the two crystals have mixed, so the interface isn't abrupt: the barrier there is that of the mixed layer found, and not of the contact's own crystal and face, and the interface energy includes the heat of that reaction, as far as this thin cell and short search let it go", "the search could add or remove atoms at the chemical potentials given, as if from a reservoir, and the interface energy includes what that gained; had the two crystals been their only source, with pure elements left over, the same cells would give 0.62 J/m², or less if those elements reacted in turn"]}, "run_times": ["structure search with the learned potential PET-MAD, 4 runs (91 to 216 atoms): 572 to 1,424 s each on 16 vCPUs (AMD EPYC).", "r²SCAN relaxation in our DFT code, 4 runs (91 to 216 atoms): 88 to 525 s each on 16 vCPUs (AMD EPYC, Intel Xeon).", "r²SCAN single point in our DFT code (149 atoms): 640 s on 16 vCPUs (AMD EPYC).", "r²SCAN single point in our DFT code, 3 runs (91 to 216 atoms): 88 to 290 s each on 16 vCPUs (AMD EPYC)."]}